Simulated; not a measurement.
{"formula": "CaAg2Au", "space_group": "Cmcm", "property": "electric field gradients and quadrupole couplings", "method": {"name": "r²SCAN", "program": "dft", "known_error": "These runs use's own PAW data, which differ from the ground state's."}, "notes": ["The gradients are for atoms at rest. Vzz is the tensor's principal value of largest size. A coupling is the size of eQVzz/h, for the isotope's tabulated quadrupole moment Q (Stone, IAEA, INDC(NDS)-0833, 2021).", "Spin–orbit coupling is left out, which can move the gradients at and beside Au. In our tests it moved some heavy elements' by next to nothing, and Bi's in Bi₂Se₃ by over half."], "caution": "Some of these results are doubtful; see the notes after them.", "values": {"sites": {"Ca": {"Vzz_1e21_V_per_m2": 2.01, "asymmetry": 0.13, "isotope": "43Ca", "quadrupole_coupling_size_MHz": 1.98, "highest_NQR_line_MHz": 0.424}, "Ag": {"Vzz_1e21_V_per_m2": 2.57, "asymmetry": 0.61}, "Au": {"Vzz_1e21_V_per_m2": 16.4, "asymmetry": 0.16, "Vzz_axis": "along b (towards a neighbouring Ca)", "isotope": "197Au", "quadrupole_coupling_size_MHz": 218, "highest_NQR_line_MHz": 109}}}, "structure": {"cell": {"a": 4.467, "b": 10.227, "c": 7.526}, "sites": [["Ca", "4c", 0, 0.0742, 0.25], ["Ag", "8f", 0, 0.3716, 0.0589], ["Au", "4c", 0, 0.7806, 0.25]], "relaxed_in": "r²SCAN", "starting_structure": "a calculated one from the Alexandria database"}, "ground_state": {"method": "r²SCAN", "program": "dft", "energy_above_hull_meV_per_atom": 43, "magnetic_order": "none"}, "notes_on_the_results": {"notes": ["By Löwdin's projections in the DFT code, Au's d orbitals hold 9.76 electrons, and dxy + dx²−y² − (dxz + dyz)/2 − dz² is +0.02, with z along the axis of Vzz. These counts move charge from anions to cations, so they compare only between sites with like neighbours, and to about 0.03 electron. A positive imbalance makes Vzz more positive, but uneven p orbitals, which aren't counted, often outweigh it.", "The gradient at Au is less sure than the known error says. Those of linear gold(I) were 11 to 38% too small, and those of square-planar gold(III) up to 1.9 mm/s off, most of all where the measured one is near zero.", "At Ca and Ag, a coarser mesh of k-points may change the gradient by up to a quarter, or by 0.04 × 10²¹ V/m² where it is small."]}, "run_times": {"this_property": ["r²SCAN single point with electric field gradients (8 atoms, 2,240 k-points): 4.2 min on 4 vCPUs (Intel Xeon).", "r²SCAN single point with electric field gradients on a coarser k-mesh as a check (8 atoms, 1,344 k-points): 49 s on 4 vCPUs (Intel Xeon).", "r²SCAN single point (8 atoms, 540 k-points): 62 s on 4 vCPUs (Intel Xeon).", "Together these used 24 vCPU-minutes."]}}